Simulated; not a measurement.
{"formula": "EuAuAl6", "space_group": "P4/mmm", "property": "electric field gradients and quadrupole couplings", "method": {"name": "r²SCAN", "program": "dft", "known_error": "In our tests on 74 crystals, none a known magnet or with a U, 83 quadrupole couplings lay typically 10% from the measured ones, but small ones can be far off, and in four salts with nearly degenerate d orbitals Fe's Mössbauer splittings were mostly 1.6 to 3 times too large."}, "notes": ["The gradients are for atoms at rest. Vzz is the tensor's principal value of largest size. A coupling is the size of eQVzz/h, for the isotope's tabulated quadrupole moment Q (Stone, IAEA, INDC(NDS)-0833, 2021). A site's number counts its element's sites in the structure's order. The gradients are calculated with harder PAW data than usual, which can change the gradients at elements other than Au by about a tenth.", "Spin–orbit coupling is left out, which can move the gradients at and beside Eu and Au. In our tests it moved some heavy elements' by next to nothing, and Bi's in Bi₂Se₃ by over half.", "We haven't compared a gradient at Eu with measurement, so the known error doesn't cover it.", "The gradients are those of the magnetic state, whose order, uneven filling of the orbitals or slight distortion can give a site a gradient or an asymmetry that the structure's symmetry forbids. Where it makes a site's atoms differ, the largest is given. An NQR line leaves out the hyperfine field of that order, which would split it.", "The remaining notes are on the crystal's structure and ground state.", "r²SCAN puts Eu's filled 4f levels too high, which narrows the gap of a compound of divalent Eu or closes it, and its volume can be 5% too small.", "r²SCAN can choose the wrong magnetic order in a metal."], "caution": "Some of these results are doubtful; see the notes after them.", "structure": {"cell": {"a": 4.311, "c": 8.56}, "sites": [["Eu", "1a", 0, 0, 0], ["Au", "1b", 0, 0, 0.5], ["Al", "2h", 0.5, 0.5, 0.1482], ["Al", "4i", 0, 0.5, 0.3278]], "relaxed_in": "r²SCAN", "starting_structure": "a calculated one from the Alexandria database"}, "values": {"sites": {"Eu": {"Vzz_1e21_V_per_m2": 6.76, "asymmetry": 0.0, "isotope": "151Eu", "quadrupole_coupling_size_MHz": 148, "highest_NQR_line_MHz": 44.3}, "Al1": {"Vzz_1e21_V_per_m2": -0.8, "asymmetry": 0.0, "isotope": "27Al", "quadrupole_coupling_size_MHz": 2.82, "highest_NQR_line_MHz": 0.846}, "Al2": {"Vzz_1e21_V_per_m2": 1.02, "asymmetry": 0.51, "isotope": "27Al", "quadrupole_coupling_size_MHz": 3.62, "highest_NQR_line_MHz": 1.04}}}, "ground_state": {"method": "r²SCAN", "program": "dft", "energy_above_hull_meV_per_atom": 4, "magnetic_order": "antiferromagnetic"}, "notes_on_the_results": {"notes": ["At Au, a coarser mesh of k-points changes the gradient by 7%.", "By Löwdin's projections, Au's d orbitals hold 9.49 electrons, and dxy + dx²−y² − (dxz + dyz)/2 − dz² is −0.02, with z along the axis of Vzz. These counts move charge from anions to cations, so they compare only between sites with like neighbours, and to about 0.03 electron. A positive imbalance makes Vzz more positive, but uneven p orbitals, which aren't counted, often outweigh it.", "At Eu, Al1 and Al2, a coarser mesh of k-points may change the gradient by up to a quarter, or by 0.04 × 10²¹ V/m² where it is small."]}, "run_times": {"this_property": ["r²SCAN single point with electric field gradients, 2 runs (16 atoms, spin-polarised, 800 eV cutoff): 57 s (256 k-points) and 1.7 min (576 k-points) on 16 vCPUs (Intel Xeon).", "r²SCAN single point (16 atoms, 256 k-points, spin-polarised): 69 s on 16 vCPUs (Intel Xeon).", "Together these used 61 vCPU-minutes."]}}